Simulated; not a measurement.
{"formula": "Ba3Bi2Te2S4", "space_group": "R-3m", "property": "refractive index and optical absorption", "method": {"name": "r²SCAN with spin–orbit coupling, by independent particles, with the shift that would give HSE06's gap without the coupling, and without excitons, local fields or phonons", "program": "dft", "known_error": "In our tests it missed 15 measured gaps of compounds of Tl, Pb or Bi by 0.4 eV on average, mostly too low, and eight refractive indices were 4% too high."}, "notes": ["Each transition is smeared by 0.1 eV, which limits how well an onset is placed.", "The remaining notes are on the crystal's structure and ground state.", "The ground state's two gaps alone don't show whether spin–orbit coupling has inverted the bands.", "Without spin–orbit coupling, the gap in r²SCAN+rVV10 of a compound of Pb, Bi or Po can be far wider than the real one, as it is in PbTe and Bi₂Te₃.", "With spin–orbit coupling a gap in r²SCAN+rVV10 is usually too narrow, unless the bands are inverted, so it needn't be nearer the real one than the gap without."], "caution": "Some of these results are doubtful; see the notes after them.", "values": {"refractive_index_at_long_wavelengths": 3.41, "electronic_permittivity": 11.6, "refractive_index_at_589_nm": 3.55, "refractive_index_at_589_nm_by_polarisation": {"across c": 3.57, "along c": 3.56}, "birefringence_at_long_wavelengths": 0.61, "birefringence_at_589_nm": 0.003, "abbe_number": null, "onset_of_direct_absorption_at_1_per_μm_eV": 0.43, "onset_above_band_gap_eV": 0.0, "onset_of_direct_absorption_at_10_per_μm_eV": 1.6, "direct_absorption_at_589_nm_per_μm": 19, "efficiency_of_an_ideal_solar_cell_0.5_μm_thick_by_direct_absorption_percent": 10.7}, "structure": {"cell": {"a": 4.408, "c": 63.337}, "sites": [["Ba", "3a", 0, 0, 0], ["Ba", "6c", 0, 0, 0.2737], ["Bi", "6c", 0, 0, 0.4491], ["Te", "6c", 0, 0, 0.1907], ["S", "6c", 0, 0, 0.0885], ["S", "6c", 0, 0, 0.3631]], "relaxed_in": "r²SCAN+rVV10", "starting_structure": "a calculated one, made by putting other elements into a structure from the Materials Project or the Crystallography Open Database and relaxing it with the learned potential PET-OMat"}, "ground_state": {"method": "r²SCAN+rVV10", "program": "dft", "energy_above_hull_meV_per_atom": 29, "magnetic_order": "none"}, "notes_on_the_results": {"notes": ["Every transition is moved up by 0.22 eV, which without the coupling would make the least direct gap 1.18 eV, as in HSE06. The coupling narrows r²SCAN's least direct gap by 0.75 eV, to 0.21 eV, which the shift makes 0.43 eV. It narrows r²SCAN's band gap by 0.75 eV, and the same change turns the 1.18 eV in HSE06 into 0.43 eV.", "Some polarisation reaches 1 per μm at 0.43 eV, and at 1.02 eV all of them do, a spread of 0.58 eV. By axis, it is first reached at 0.43 eV across c and 1.02 eV along c. In between, the strongest absorption falls back to 1.8 per μm, at 0.74 eV.", "Up to 7 eV, the mean ε₂, smoothed, has peaks of 11 at 3.1 eV and 10 at 4.4 eV.", "Light of 589 nm lies above the direct gap, so the index there is the real part of a complex one, which we haven't tested and which can change fast with the wavelength. The mean index rises by 0.0971 from 656 to 486 nm, for an Abbe number of 26.3, which doesn't count, since the crystal absorbs at or near those wavelengths.", "Sunlight (AM1.5G) offers 66.8 mA/cm² above the band gap of 0.43 eV, of which a film 500 nm thick on a mirror, with no reflection at its front, absorbs 63.4. With only the radiative loss of a perfect absorber with that gap, a film's efficiency would be 10.7%. That is as uncertain as the absorption near the edge.", "Without the coupling, by the same functional and shift, absorption would reach 1 per μm at 1.57 eV, which is 0.39 eV above its band gap of 1.18 eV; the spread between polarisations would be 0.24 eV; at 589 nm the absorption would be 8.0 per μm and the index 3.86; a film's efficiency would be 23.5%.", "Local fields would lower the index and the absorption most for light polarised perpendicular to its layers. In our tests on four layered semiconductors, that index less the one within the layers was 0.2 to 0.6 too high, so a large birefringence may be half the real one, and a small one many times too small or of the wrong sign. The shift exceeds the unshifted direct gap with the coupling, so the strength of the absorption near the edge is uncertain.", "HSE06's own gap with the coupling is 0.31 eV, where this spectrum takes 0.43."]}, "run_times": {"this_property": ["r²SCAN single point, 2 runs (11 atoms): 9 s (25 k-points) and 14 s (169 k-points) on 4 vCPUs (AMD EPYC).", "r²SCAN single point with band energies (11 atoms, 100 k-points, bands at 58 k-points): 11 s on 16 vCPUs (AMD EPYC).", "r²SCAN single point with band energies (11 atoms, 100 k-points, bands at 7 k-points): 16 s on 4 vCPUs (AMD EPYC).", "HSE06 single point with band energies (11 atoms, 49 k-points, bands at 1 k-point): 24 s on 16 vCPUs (AMD EPYC).", "r²SCAN+SOC single point with band energies (11 atoms, 49 k-points, with a search for the band edges over many further k-points): 17 s on 16 vCPUs (AMD EPYC).", "r²SCAN+SOC ground state and band symmetries (11 atoms, 6×6×6 k-mesh): 73 s on 16 vCPUs (AMD EPYC).", "r²SCAN+SOC single point with independent-particle optics (11 atoms, 100 k-points, 2,700-point k-mesh for the optics, 154 empty bands): 24 min on 32 vCPUs (AMD EPYC).", "r²SCAN single point with independent-particle optics (11 atoms, 100 k-points, 2,700-point k-mesh for the optics, 77 empty bands): 2.2 min on 16 vCPUs (AMD EPYC).", "r²SCAN single point with independent-particle optics (11 atoms, 121 k-points, 77 empty bands): 5.2 min on 4 vCPUs (AMD EPYC).", "Together these used 14 vCPU-hours."]}}